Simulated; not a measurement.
{"formula": "Cu2FeSnS4", "space_group": "P-42m", "property": "relaxed structure and formation energy", "method": {"name": "r²SCAN", "program": "dft", "known_error": "On magnetic metals in our tests, it missed measured formation enthalpies by 0.08 eV per atom and volumes by 2% on average. Its competing phases and elements may have used any of our builds. Put on one zero, their energies agreed within 0.13 meV per atom in nine of ten, but about one magnetic run in fifty ended in another state."}, "notes": ["A learned potential took the relaxation's first steps, and DFT finished it. No distortion of lower symmetry was looked for, except any that an order of spins or orbitals brings, so the crystal may be unstable against one.", "The values with spin–orbit coupling rest on a further run, with no atom moved and the spins started along c. All the others leave it out.", "The hull is built from a list of measured and predicted phases of these elements, in the same method. Most of those were relaxed by a learned potential and then loosely by DFT, which in a few left the potential's cell as it was.", "In our tests the cohesive energies of 22 transition metals missed by 0.4 eV per atom on average, and a compound carries its elements' errors in proportion.", "r²SCAN can give a metal moments that are too large, or that the real one lacks, and can choose the wrong order."], "caution": "Some of these results are doubtful; see the notes after them.", "values": {"formation_energy_eV_per_atom": -0.478, "energy_above_hull_meV_per_atom": 19, "cohesive_energy_eV_per_atom": 3.92, "band_gap_eV": 0.0, "states_at_fermi_level_per_eV_per_atom": 0.013, "unenhanced_sommerfeld_coefficient_mJ_per_K2_per_mol_of_atoms": 0.03, "density_g_per_cm3": 4.54, "volume_Å3_per_atom": 19.67, "magnetic_order": "antiferromagnetic", "kind_of_order_is_decided_in_this_method": true, "net_moment_μB_per_formula_unit": 0.0, "formation_energy_with_spin_orbit_eV_per_atom": -0.476, "band_gap_with_spin_orbit_eV": 0.0, "states_at_fermi_level_with_spin_orbit_per_eV_per_atom": 0.012, "dimensions_of_bonding": 3, "is_polar": false, "nearest_neighbours_Å": {"Cu–S": 2.3, "Fe–S": 2.31, "Sn–S": 2.45}, "neighbours": {"Cu": "4 S at 2.30 Å [CuS₄ tetrahedron, angles 104 to 114°]", "Fe": "4 S at 2.31 Å [FeS₄ tetrahedron, angles 105 to 112°]", "Sn": "4 S at 2.45 Å [SnS₄ tetrahedron]", "S": "2 Cu at 2.30 Å, 1 Fe at 2.31 Å and 1 Sn at 2.45 Å"}, "shortest_distances_of_other_pairs_Å": {"Cu–Fe": 3.8, "Cu–Sn": 3.8, "Cu–Cu": 3.85, "Fe–Sn": 3.85}, "lowest_mixture_of_other_formulas": [{"formula": "CuFeS2", "space_group": "I-42d", "share_of_atoms": 0.5, "formation_energy_eV_per_atom": -0.539, "structure_is_from": "the Materials Project"}, {"formula": "Cu3SnS4", "space_group": "I-42m", "share_of_atoms": 0.333, "formation_energy_eV_per_atom": -0.435, "structure_is_from": "Alexandria"}, {"formula": "SnS", "space_group": "Pnma", "share_of_atoms": 0.167, "formation_energy_eV_per_atom": -0.488, "structure_is_from": "the Materials Project"}], "energy_above_that_mixture_meV_per_atom": 19}, "measured": ["Measured on Cu2FeSnS4 (I-42m): band gap 1.5 eV.", "Measured on Cu2FeSnS4 (I-42m): band gap 1.3 eV.", "Measured on Cu2SnFeS4 (stannite, I-42m): density 4.4 g/cm³ (average for mineral).", "Measured on Cu2FeSnS4 (stannite, I-42m): density 4.5 g/cm³.", "Measured on Cu2FeSnS4 (stannite, I-42m): density 4.4 g/cm³.", "Measured on Cu2FeSnS4 (I-42m): formation enthalpy -417.3 kJ/mol (298.15 K, calorimetry of reaction from binary sulfides).", "Measured on Cu2FeSnS4 (I-42m): formation enthalpy -417.3 kJ/mol, or -0.5406 eV/atom (298.15 K, calorimetry of reaction from binary sulfides).", "Measured on Cu2FeSnS4 (I-42m): optical gap 1.33 eV (powder, solvothermal spheres 0.4-0.6 um, approximate value).", "Measured: volume 19.84 Å³/atom (diffraction)."], "structure": {"cell": {"a": 5.442, "c": 5.313}, "sites": [["Cu", "2e", 0.5, 0, 0], ["Fe", "1b", 0.5, 0.5, 0.5], ["Sn", "1c", 0, 0, 0.5], ["S", "4n", 0.2613, 0.2613, 0.2358]], "relaxed_in": "r²SCAN", "before_relaxation": {"source": "a calculated one from the Materials Project", "space_group": "P-42m", "cell": {"a": 5.467, "c": 5.384}, "sites": [["Cu", "2e", 0.5, 0, 0], ["Fe", "1b", 0.5, 0.5, 0.5], ["Sn", "1c", 0, 0, 0.5], ["S", "4n", 0.2645, 0.2645, 0.2363]]}}, "notes_on_the_results": {"notes": ["The states at the Fermi level are averaged over about 0.1 eV. The mesh of k-points doesn't resolve so few, so they and the Sommerfeld coefficient are only rough.", "Through its 4 S, Cu shares corners with 4 Cu (Cu–S–Cu 114°), 4 Fe and 4 Sn. Through its 4 S, Fe shares corners with 8 Cu and 4 Sn. Through its 4 S, Sn shares corners with 8 Cu and 4 Fe.", "The formation energy is relative to fcc Cu, ferromagnetic bcc Fe, grey Sn and orthorhombic S₈.", "Another structure of this formula, a measured one (COD 9004745) in space group I-42m, lies 2 meV per atom above the crystal, which counts as a tie, and has nearly the same volume.", "The relaxed crystal is itself among the listed phases, one from the Materials Project, and the Materials Project or the COD lists a sample in its space group.", "Any gap is under 0.05 eV, as the valence and conduction bands touch or nearly do. They are at most 0.01 eV apart.", "With spin–orbit coupling any gap is at most 0.01 eV.", "Its bands, in r²SCAN, touch or overlap only slightly, and that functional can close a real gap."]}, "run_times": {"relaxation_and_ground_state": ["r²SCAN single point, 8 runs: from 10 s (8 atoms, 250 k-points, light settings) to 48 s (16 atoms, 144 k-points, spin-polarised, light settings) on 4 vCPUs (AMD EPYC), summing to 3.5 min.", "r²SCAN single point, 3 runs (16 atoms, spin-polarised): from 16 s to 19 s (both of those: 144 k-points, light settings) on 16 vCPUs (AMD EPYC), summing to 53 s.", "r²SCAN relaxation, 2 runs (spin-polarised, 5 steps): 11 s (8 atoms, 250 k-points) and 25 s (16 atoms, 175 k-points) on 16 vCPUs (AMD EPYC).", "r²SCAN single point with band energies, 3 runs (16 atoms, 175 k-points, spin-polarised): from 18 s (bands at 6 k-points) to 73 s (bands at 252 k-points) on 16 vCPUs (AMD EPYC), summing to 2.1 min.", "r²SCAN single point with density of states (16 atoms, 54 k-points, 432-point k-mesh for the density of states, spin-polarised): 19 s on 16 vCPUs (AMD EPYC).", "r²SCAN+SOC single point with density of states (16 atoms, 54 k-points, 432-point k-mesh for the density of states): 2.5 min on 16 vCPUs (AMD EPYC).", "r²SCAN+SOC single point with band energies (16 atoms, 54 k-points, bands at 11 k-points): 89 s on 16 vCPUs (AMD EPYC).", "Together these used 2.3 vCPU-hours."]}}